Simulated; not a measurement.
{"formula": "Mg2Pd6BP", "space_group": "P-1", "property": "plasma frequency and Fermi velocity", "method": {"name": "r²SCAN", "program": "The DFT code and BoltzTraP2 26.3.1", "known_error": "In our tests on 28 metals, its plasma frequencies missed the measured ones by 13% in the median and were mostly too high, most of all in the magnets Fe and FeSn, at 1.7 and 2.6 times the measured."}, "notes": ["BoltzTraP2 interpolated the bands from 758 irreducible k-points. The sums over the Fermi surface are at 300 K, without spin–orbit coupling. The plasma frequency is Drude's, unscreened. All electrons are taken to have one mean free path λ, which isn't calculated. Correlations that make electrons heavier are left out."], "structure": {"cell": {"a": 5.508, "b": 5.607, "c": 5.636, "alpha": 72.58, "beta": 67.06, "gamma": 74.03}, "sites": [["Mg", "2i", 0.2201, 0.2814, 0.2985], ["Pd", "2i", 0.1495, 0.3319, 0.8311], ["Pd", "2i", 0.2706, 0.8603, 0.6697], ["Pd", "2i", 0.3112, 0.8046, 0.1704], ["B", "1a", 0, 0, 0], ["P", "1h", 0.5, 0.5, 0.5]], "relaxed_in": "r²SCAN", "starting_structure": "a calculated one from the Alexandria database"}, "values": {"plasma_frequency_eV": 3.86, "rms_fermi_velocity_1e5_m_per_s": 4.89, "resistivity_times_mean_free_path_1e-16_ohm_m2": 17.9, "lowest_plasma_frequency_eV": 2.82, "highest_plasma_frequency_eV": 4.5, "resistivity_times_mean_free_path_along_best_axis_1e-16_ohm_m2": 14.3, "resistivity_times_mean_free_path_along_worst_axis_1e-16_ohm_m2": 31.5}, "ground_state": {"method": "r²SCAN", "program": "dft", "energy_above_hull_meV_per_atom": 84, "magnetic_order": "none"}, "notes_on_the_results": {"notes": ["The plasma frequency is 4.50 eV at 12° from [01−1], 4.06 at 18° from the normal to the bc plane and 2.82 at 10° from [111], with a root mean square of 3.86. On their own k-mesh, these sums have 0.36 states per eV and atom at the Fermi level.", "The resistivity times λ is 14.3 × 10⁻¹⁶ Ω m² at 10° from [01−1], 15.2 at 21° from the normal to the bc plane and 31.5 at 6° from [111], with a harmonic mean of 17.9."]}, "run_times": {"this_property": ["r²SCAN single point with band energies, 3 runs (10 atoms, 324 k-points): from 15 s (bands at 758 k-points) to 21 s (bands at 320 k-points) on 16 vCPUs (AMD EPYC), summing to 53 s.", "BoltzTraP2, band interpolation and Boltzmann transport, 2 runs (10 atoms, 4 bands): 7 s (253 irreducible k-points) and 9 s (758 irreducible k-points) on 4 vCPUs (AMD EPYC).", "Together these used 15 vCPU-minutes."]}}